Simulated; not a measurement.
{"formula": "K3ErSi3O8(OH)2", "space_group": "Pnma", "property": "refractive index and optical absorption", "method": {"name": "r²SCAN by independent particles, moved to HSE06's gap, without excitons, local fields, phonons or spin–orbit coupling", "program": "our DFT code", "known_error": "We have no test with 4f electrons held in the core, and in our tests on 54 other crystals with direct gaps over 1.2 eV, it missed the refractive index measured below the gap by 3% on average."}, "notes": ["The 4f electrons of Er are held in the core, so every transition from or to them is missing, and the real crystal can absorb light below these onsets.", "The onsets share the error of HSE06's gap. In our tests on 19 crystals other than halides to which it gave over 6 eV, HSE06 missed the measured gap, mostly an edge of absorption, by 0.65 eV on average, and was usually too narrow.", "The remaining notes are on the crystal's structure and ground state.", "Er is calculated as trivalent, with its 4f electrons held in the core, so their moment and levels are left out. Its PAW file is pslibrary's, regenerated with an added f projector that was set by agreement with VASP.", "The gap in r²SCAN is usually too narrow, but the 4f levels that are left out, above all Pr's and Tb's, can really lie inside a wide gap, and make the real one narrower still."], "values": {"refractive_index_at_long_wavelengths": 1.58, "electronic_permittivity": 2.49, "refractive_index_at_589_nm": 1.59, "refractive_index_at_589_nm_by_polarisation": {"along a": 1.6, "along b": 1.58, "along c": 1.59}, "birefringence_at_long_wavelengths": 0.019, "birefringence_at_589_nm": 0.019, "abbe_number": 71, "onset_of_direct_absorption_at_1_per_μm_eV": 7.14, "onset_above_band_gap_eV": 0.6, "onset_of_direct_absorption_at_10_per_μm_eV": 8.24, "direct_absorption_at_589_nm_per_μm": 0, "efficiency_of_an_ideal_solar_cell_0.5_μm_thick_by_direct_absorption_percent": 0.0}, "structure": {"cell": {"a": 13.142, "b": 13.467, "c": 5.846}, "sites": [["K", "4c", 0.1271, 0.25, 0.0811], ["K", "8d", 0.1378, 0.0152, 0.4137], ["Er", "4c", 0.4596, 0.25, 0.9137], ["H", "8d", 0.0713, 0.0619, 0.8861], ["Si", "4c", 0.2474, 0.25, 0.5854], ["Si", "8d", 0.0985, 0.6035, 0.9129], ["O", "4c", 0.1262, 0.25, 0.5755], ["O", "4c", 0.2963, 0.25, 0.8353], ["O", "8d", 0.0312, 0.6307, 0.1357], ["O", "8d", 0.0428, 0.6306, 0.6767], ["O", "8d", 0.1304, 0.0166, 0.9135], ["O", "8d", 0.2127, 0.6532, 0.9339]], "relaxed_in": "r²SCAN", "starting_structure": "a measured one from the Crystallography Open Database"}, "ground_state": {"method": "r²SCAN", "program": "our DFT code", "energy_above_hull_meV_per_atom": 0, "magnetic_order_without_4f_moments": "none"}, "notes_on_the_results": {"notes": ["Every transition is moved up by 1.05 eV, which makes the least direct gap 6.54 eV, as in HSE06. That is also its band gap.", "The transition across r²SCAN's least direct gap, at Γ, is forbidden or nearly so: its Kane energy 2|p|²/m is under 0.01 eV. The first transition at that point whose mean Kane energy is 1 eV or more lies 0.71 eV higher.", "Direct absorption that is under 1 per μm, but can still matter in a thick piece, begins at the least direct gap of 6.54 eV.", "Some polarisation reaches 1 per μm at 7.06 eV, and at 7.29 eV all of them do, a spread of 0.23 eV. By axis, it is first reached at 7.29 eV along a, 7.06 eV along b and 7.20 eV along c.", "Up to 14 eV, the mean ε₂, smoothed by 0.1 eV, has peaks of 2.7 at 9.3 eV and 2.5 at 10.2 eV."]}, "run_times": {"this_property": ["Our DFT code, HSE06 single point with band energies (76 atoms, 6 k-points, bands at 6 k-points): 8.0 min on 32 vCPUs (Intel Xeon).", "Our DFT code, r²SCAN single point with independent-particle optics (76 atoms, 24 k-points, 12-point k-mesh for the optics, 466 bands, k·p interpolation between the k-points): 3.4 min on 16 vCPUs (Intel Xeon).", "Our DFT code, r²SCAN single point with independent-particle optics (76 atoms, 24 k-points, 1 k-point for the optics, 160 empty bands): 2.0 min on 16 vCPUs (Intel Xeon).", "Together these used 5.7 vCPU-hours."]}}